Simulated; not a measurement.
{"property": "adsorption energy", "adsorbate": "Co(acac)3", "adsorbate_name": "tris(acetylacetonato)cobalt", "adsorbate_formula": "C15H21CoO6", "surface": "α-cristobalite SiO₂(101) with 4.9 single silanols per nm²", "series": ["Adsorption of compounds of Co on α-cristobalite SiO₂(101) with 4.9 single silanols per nm², changing the ligands", "Adsorption of the compounds M(acac)3 on α-cristobalite SiO₂(101) with 4.9 single silanols per nm², changing the central atom M", "Adsorption of Co(acac)3 on the metals, nitrides and oxides that meet in selective deposition, changing the surface"], "definition": "The energy of the slab with one adsorbate, less those of the relaxed clean slab and the free adsorbate, so that a negative one means binding. It has no zero-point, thermal or spin–orbit term.", "method": "Plane-wave PAW DFT, with a dipole correction and Gaussian smearing of 0.01 eV, extrapolated to none. r²SCAN+rVV10 relaxed the slabs at a cutoff of 570 eV with the Γ point. rev-vdW-DF2, RPBE-D3, HSE06-D3 and ωB97M-V are self-consistent single points on those structures, at 510 eV (570 for ωB97M-V). D3 is the dftd3 library's, with zero damping for RPBE and Becke–Johnson damping for HSE06. The free adsorbate is in a box, at Γ, relaxed from a conformer that the learned potential OrbMol chose. The DFT code's cutoffs are the middle of a smooth edge, and its single points have its search for lower electronic states. The slab's runs have no spin, and that with the adsorbate was tested for a magnetic state.", "slab": "The slab was cut from the bulk crystal, with two sheets of tetrahedra. Its lowest layers are held at the bulk's places, and their cut bonds are capped with H. Its top was annealed with the learned potential PET-MAD-S 1.6, and r²SCAN+rVV10 then chose among several forms. Its cell has 64 O, 32 Si and 16 H, and one adsorbate on one side, which is 0.61 per nm².", "search": "The learned potential PET-MAD with D3 and another learned potential proposed poses from 240 starts and 56 further moves. DFT took a few steps in 10 trials, and went on to relax 4. The search was for the whole molecule, and didn't look for its reactions, whose products may lie much lower. Starts were put in contact, so a barrier may lie between the gas and a structure here.", "known_errors": "Against 14 measured energies of small molecules on hydroxylated silica, r²SCAN+rVV10 failed our check. It missed them by 0.51 eV on average (95% of their mean), mostly binding too strongly, and changes between like cases by 0.30 eV (326%). The other methods' errors in the energies were 83% in rev-vdW-DF2, 78% in RPBE-D3, 101% in HSE06-D3 and 93% in ωB97M-V. All but one of those cases set a powder against the best site of a small patch of glass, which has deep hollows and strained Si. They leave out additions across a Si–O bond, by a rule made after the first results. On quartz, the one crystal, r²SCAN+rVV10's error was 5%. None of those adsorbates had Co. In 76 adsorptions of molecules on silicon and, less often, its oxide and nitride, mostly weak ones, the mean differences from our values corrected to CCSD(T) were 8% (0.05 eV) for r²SCAN+rVV10, 10% for rev-vdW-DF2, 12% for ωB97M-V, 15% for RPBE-D3 and 17% for HSE06-D3. In 70 random cases, two searches that were at least as thorough as this one differed by over 0.05 eV in five (by up to 1.2 eV, or about 50%), and in a sixth only one of them found a minimum with the molecule whole. So a lower structure is missed in a few per cent or more. In 25 cases, 1.3 to 2 times the area moved the energy by 0.02 eV on average (1%), and 0.19 at most. In 27 cases on nine crystalline faces, a slab half as thick again moved it by 0.01 eV on average (1%) and 0.08 at most, but on rutile TiO₂(110) the thickness moved it by up to 0.3 eV (12%).", "adsorption_energy_eV": {"r²SCAN+rVV10": -1.44, "rev-vdW-DF2": -1.22, "RPBE-D3": -1.18, "HSE06-D3": -1.44, "ωB97M-V": -1.49}, "agreement": "The 5 functionals agree on the sign. They span 0.31 eV, or 22% of r²SCAN+rVV10's value.", "log10_of_the_desorption_rate_per_s": {"about": "Only an estimate, which takes the binding energy for the barrier. Its prefactor of 1e16 per second is assumed, and could be off by two or three powers of ten. Each 0.1 eV of error in the energy is about another, and r²SCAN+rVV10 mostly binds too strongly, so the true rate is probably higher, and may lie outside the range. A reaction may come first.", "150 °C": {"r²SCAN+rVV10": -1, "range_over_the_functionals": [-2, 2]}, "300 °C": {"r²SCAN+rVV10": 3, "range_over_the_functionals": [3, 6]}}, "in_r²SCAN+rVV10": {"geometry": {"about": "A bond here is a distance within 0.4 Å of the sum of two covalent radii, or 0.3 Å with H.", "binding": "No atom of it is within bonding distance of the surface. It accepts 3 hydrogen bonds.", "hydrogen_bonds_ang": [{"surface O–H···O": 1.74}, {"surface O–H···O": 1.77}, {"surface O–H···O": 2.22}], "height_of_its_lowest_C_over_the_outermost_O_ang": 0.85, "its_most_changed_bonds_free_and_adsorbed_ang": {"C–O": [[1.268, 1.286], [1.268, 1.285], [1.268, 1.276], [1.268, 1.271]], "Co–O": [[1.876, 1.893], [1.876, 1.891], [1.876, 1.866], [1.876, 1.869]], "C–C": [[1.503, 1.492], [1.503, 1.493], [1.397, 1.388], [1.503, 1.494]]}, "largest_move_in_the_slab_but_for_H_ang": {"O": 0.34}, "shortest_distance_to_its_periodic_images_ang": 4.38}, "parts_of_the_energy_eV": {"straining_the_slab": 0.38, "straining_the_adsorbate": 0.13, "between_its_periodic_images_without_the_slab": -0.02, "joining_the_two_in_those_shapes": -1.93}, "rVV10's_term_within_the_whole_eV": -0.64, "bader_charges_e": {"net_on_the_adsorbate's_atoms": 0.08, "at_its_closest_bonds_before_and_after": {"surface H (which had bonds to 1 O)": [0.62, 0.67], "adsorbate O (which had bonds to 1 C and 1 Co)": [-1.14, -1.17]}}, "dipole_of_the_free_adsorbate_debye": 0.01, "shift_of_the_vacuum_level_on_adsorption_eV": -0.9, "other_relaxed_structures": [{"binding": "No atom of it is within bonding distance of the surface. It accepts 3 hydrogen bonds.", "energy_from_the_same_zero_eV": -1.4}], "structure": {"about": "In Å, from the slab's nearest atom, with z along the outward normal.", "cell_ang": [[12.857, 0.0, 0.0], [-2.052, 12.692, 0.0], [0.0, 0.0, 32.0]], "adsorbate": ["Co 0.87 1.23 2.69", "C -2.75 0.34 0.97", "C -1.72 1.19 1.65", "O -0.50 0.81 1.46", "C -2.08 2.28 2.42", "C -1.17 3.08 3.13", "C -1.63 4.38 3.73", "O 0.06 2.82 3.31", "H -3.72 0.82 0.94", "H -2.43 0.10 -0.04", "H -2.82 -0.60 1.52", "H -3.13 2.56 2.44", "H -2.71 4.47 3.72", "H -1.20 5.20 3.14", "H -1.25 4.47 4.74", "C 4.18 1.93 5.06", "C 3.26 2.01 3.88", "O 2.16 1.41 4.03", "C 3.66 2.69 2.73", "C 2.89 2.83 1.58", "C 3.39 3.70 0.47", "O 1.75 2.27 1.38", "H 4.51 0.90 5.19", "H 5.05 2.58 4.94", "H 3.63 2.21 5.96", "H 4.62 3.18 2.74", "H 2.85 4.65 0.51", "H 3.17 3.26 -0.50", "H 4.45 3.90 0.55", "C 2.26 -2.47 1.53", "C 1.52 -1.44 2.31", "O 1.81 -0.24 2.00", "C 0.58 -1.83 3.26", "C -0.17 -0.95 4.05", "C -1.10 -1.49 5.09", "O -0.15 0.31 3.97", "H 3.33 -2.25 1.55", "H 1.93 -2.41 0.49", "H 2.09 -3.48 1.89", "H 0.44 -2.89 3.42", "H -1.12 -2.58 5.11", "H -2.11 -1.11 4.91", "H -0.79 -1.12 6.07"], "nearest_atoms_of_the_slab": ["H 0.00 0.00 0.00", "H 0.58 2.89 0.20", "H 3.00 0.07 0.16", "H 3.97 -2.55 -0.62", "O 2.65 1.57 -2.17", "O -2.71 0.90 -2.38", "O 0.50 -0.52 -0.66", "O 1.46 4.95 -1.76", "O -3.91 -1.40 -1.76", "O 5.66 6.02 -0.70", "O -0.11 3.29 -0.36", "O 4.14 -3.48 -0.77", "O 3.99 5.03 -2.48", "O -3.33 2.97 -0.80", "Si -2.85 -0.68 -2.73", "H -2.42 2.98 -0.46", "O 5.24 1.70 -1.74", "O 3.78 -0.07 -0.39", "Si 3.97 0.70 -1.80", "O -1.40 -1.32 -2.46", "O 0.99 -2.33 -2.39", "Si 0.21 3.92 -1.81", "Si -3.56 2.27 -2.26", "H 6.54 6.30 -0.41", "Si 5.53 5.42 -2.20", "Si 2.53 5.68 -2.73", "O 6.38 4.05 -2.35", "Si 0.15 -0.96 -2.16"]}}, "orbital_levels_from_the_vacuum_eV": {"about": "A thin slab's edges differ from a thick crystal's, and may be those of either face. An empty level within 1.2 eV of the vacuum is left out.", "r²SCAN+rVV10": {"clean_slab_over_the_whole_zone": {"highest_filled": -8.31, "lowest_empty": -1.59}, "free_adsorbate": {"highest_filled": -5.02, "lowest_empty": -2.01}, "with_the_adsorbate_on_the_mesh": {"highest_filled": -5.24, "lowest_empty": -2.51, "shares_of_those_on_the_adsorbate": [0.99, 0.99]}}, "HSE06": {"clean_slab_over_the_whole_zone": {"highest_filled": -9.17, "lowest_empty": -1.4}, "free_adsorbate": {"highest_filled": -5.9, "lowest_empty": -1.41}, "with_the_adsorbate_on_the_mesh": {"highest_filled": -6.09, "lowest_empty": -1.89, "shares_of_those_on_the_adsorbate": [0.99, 0.99]}}}, "runs_below": "They are those on the slab with its adsorbate, and any that ran out of memory. The references' had like inputs, and are left out with their warnings. The first steps were stopped after six on purpose, which the DFT code can call a failure.", "run_times": ["relaxations with a learned potential, and not DFT (155 atoms): 71 s on one shared H100.", "search for poses with the learned potential PET-MAD-S 1.6.0 and D3 (155 atoms): 3,633 s on 16 vCPUs (AMD EPYC).", "r²SCAN+rVV10 first steps from several poses in the DFT code, 3 runs (155 atoms): 213 to 793 s each on 8 vCPUs (AMD EPYC).", "r²SCAN+rVV10 relaxation, 4 runs (155 atoms): 283 to 700 s each on 8 vCPUs (AMD EPYC).", "run in the DFT code that needed more memory, 2 runs: 193 to 242 s each on 8 vCPUs (AMD EPYC).", "r²SCAN+rVV10 single point, 2 runs (155 atoms): 300 to 380 s each on 16 vCPUs (AMD EPYC).", "rev-vdW-DF2 and RPBE single points (155 atoms): 71 s on 8 vCPUs (AMD EPYC).", "HSE06 single point (155 atoms): 15 s on one H200.", "ωB97M-V single point (155 atoms): 34 s on one H200."]}